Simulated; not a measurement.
{"formula": "Pd2RhSi", "space_group": "Fmmm", "property": "electric field gradients and quadrupole couplings", "method": {"name": "r²SCAN", "program": "our DFT code", "known_error": "In our tests on 74 crystals, 83 quadrupole couplings of various elements lay typically 10% from the measured ones, and within 25% four times in five, though small ones can be far off."}, "notes": ["The gradients are for atoms at rest. Vzz is the tensor's principal value of largest size. A coupling is the size of eQVzz/h, for the isotope's tabulated quadrupole moment Q (Stone, IAEA, INDC(NDS)-0833, 2021). A site's number counts its element's sites in the structure's order."], "caution": "Some of these results are doubtful; see the notes after them.", "structure": {"cell": {"a": 7.486, "b": 7.682, "c": 7.789}, "sites": [["Pd", "8f", 0.25, 0.25, 0.25], ["Pd", "8h", 0, 0.1818, 0], ["Rh", "8g", 0.3178, 0, 0], ["Si", "8i", 0, 0, 0.2543]], "relaxed_in": "r²SCAN", "starting_structure": "a calculated one from the Alexandria database"}, "values": {"sites": {"Pd1": {"Vzz_1e21_V_per_m2": -7.0, "asymmetry": 0.13, "Vzz_axis": "along c", "isotope": "105Pd", "quadrupole_coupling_size_MHz": 112, "highest_NQR_line_MHz": 33.4}, "Pd2": {"Vzz_1e21_V_per_m2": -5.61, "asymmetry": 0.94, "Vzz_axis": "along a", "isotope": "105Pd", "quadrupole_coupling_size_MHz": 89.5, "highest_NQR_line_MHz": 23.9}, "Rh": {"Vzz_1e21_V_per_m2": -3.81, "asymmetry": 0.77}, "Si": {"Vzz_1e21_V_per_m2": -3.52, "asymmetry": 0.57}}}, "ground_state": {"method": "r²SCAN", "program": "our DFT code", "energy_above_hull_meV_per_atom": 102, "magnetic_order": "none"}, "notes_on_the_results": {"notes": ["By Löwdin's projections, Pd1's d orbitals hold 9.28 electrons, and dxy + dx²−y² − (dxz + dyz)/2 − dz² is −0.07, with z along the axis of Vzz; Pd2's d orbitals hold 9.25 electrons, and dxy + dx²−y² − (dxz + dyz)/2 − dz² is −0.09, with z along the axis of Vzz. These counts move charge from anions to cations, so they compare only between sites with like neighbours, and to about 0.03 electron. A positive imbalance makes Vzz more positive, but uneven p orbitals, which aren't counted, often outweigh it.", "The gradient at Pd1 and Pd2 is what is left of large parts that cancel. In our repeats of gradients over 0.3 × 10²¹ V/m² that passed our other checks, our DFT code's and VASP's sizes differed by over a quarter at 3 of 36 sites of Pd and 12 of 55 of Pt.", "At Rh and Si, a coarser mesh of k-points may change the gradient by up to a quarter, or by 0.04 × 10²¹ V/m² where it is small.", "Where the asymmetry is near 1, Vzz's sign and axis say little."]}, "run_times": {"this_property": ["Our DFT code, r²SCAN single point with electric field gradients, 2 runs (8 atoms): 13 s (12×12×12 k-mesh) and 22 s (15×15×15 k-mesh) on 16 vCPUs (Intel Xeon).", "Our DFT code, r²SCAN single point (8 atoms, 9×9×9 k-mesh): 43 s on 4 vCPUs (Intel Xeon).", "Together these used 12 vCPU-minutes."]}}